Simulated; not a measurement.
{"formula": "RhPdAgSn", "space_group": "F-43m", "property": "Bader charges", "method": {"name": "r²SCAN, with Bader's analysis of the density", "program": "our DFT code", "known_error": "In our tests on over 100 crystals, our DFT code's and VASP's mean charges of an element differed by 0.01 e in the median, and by about 0.3 e at most, in perchlorates, where our DFT code's match a calculation with all the electrons."}, "notes": ["A Bader charge is not an oxidation state: in a salt it's usually smaller, and in an alloy it also counts how the atoms share the space.", "Our own script averages the atoms' charges, and gives any maximum of the density on a bond between two like atoms of a non-metal or metalloid to those atoms.", "Electrons between the atoms, as in an electride, count as an atom's unless the density has a maximum there.", "The values leave out spin–orbit coupling."], "values": {"mean_charges_e": {"Rh": -0.43, "Pd": -0.35, "Ag": 0.06, "Sn": 0.72}, "mean_basin_volumes_Å3": {"Rh": 17.2, "Pd": 16.5, "Ag": 15.2, "Sn": 16.1}}, "structure": {"cell": {"a": 6.385}, "sites": [["Rh", "4a", 0, 0, 0], ["Pd", "4b", 0.5, 0.5, 0.5], ["Ag", "4c", 0.25, 0.25, 0.25], ["Sn", "4d", 0.75, 0.75, 0.75]], "relaxed_in": "r²SCAN", "starting_structure": "a calculated one from the Alexandria database"}, "ground_state": {"method": "r²SCAN", "program": "our DFT code", "energy_above_hull_meV_per_atom": 45, "magnetic_order": "none"}, "run_times": {"this_property": ["Our DFT code, r²SCAN single point with Bader charges (4 atoms, 15×15×15 k-mesh): 13 s on 4 vCPUs (AMD EPYC)."]}}